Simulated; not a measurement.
{"formula": "AcZnPa2N5", "space_group": "I4/mcm", "property": "electric field gradients and quadrupole couplings", "method": {"name": "r²SCAN", "program": "dft", "known_error": "In our tests on 74 crystals, 83 quadrupole couplings of various elements lay typically 10% from the measured ones, and within 25% four times in five, though small ones can be far off."}, "notes": ["The gradients are for atoms at rest. Vzz is the tensor's principal value of largest size. A coupling is the size of eQVzz/h, for the isotope's tabulated quadrupole moment Q (Stone, IAEA, INDC(NDS)-0833, 2021). A site's number counts its element's sites in the structure's order. The gradients are calculated with harder PAW data than usual, which can change the gradients at elements other than Pa by about a tenth.", "Spin–orbit coupling is left out, which can move the gradients at and beside Pa. In our tests it moved some heavy elements' by next to nothing, and Bi's in Bi₂Se₃ by over half.", "The remaining notes are on the crystal's structure and ground state.", "Few compounds of Pa have been made, so a missing competing phase is likelier than usual."], "caution": "Some of these results are doubtful; see the notes after them.", "structure": {"cell": {"a": 6.65, "c": 11.49}, "sites": [["Zn", "4b", 0, 0.5, 0.25], ["Ac", "4a", 0, 0, 0.25], ["Pa", "8h", 0.1772, 0.6772, 0], ["N", "4c", 0, 0, 0], ["N", "16l", 0.154, 0.654, 0.3715]], "relaxed_in": "r²SCAN", "starting_structure": "a calculated one from the Alexandria database"}, "values": {"sites": {"Zn": {"Vzz_1e21_V_per_m2": -5.03, "asymmetry": 0.0, "isotope": "67Zn", "quadrupole_coupling_size_MHz": 14.9, "highest_NQR_line_MHz": 4.46}, "Ac": {"Vzz_1e21_V_per_m2": -15.5, "asymmetry": 0.0}, "Pa": {"Vzz_1e21_V_per_m2": -19.3, "asymmetry": 0.88, "Vzz_axis": "at right angles to c"}, "N1": {"Vzz_1e21_V_per_m2": 0.119, "asymmetry": 0.0, "isotope": "14N", "quadrupole_coupling_size_MHz": 0.059, "highest_NQR_line_MHz": 0.044}, "N2": {"Vzz_1e21_V_per_m2": 1.14, "asymmetry": 0.81, "isotope": "14N", "quadrupole_coupling_size_MHz": 0.564, "highest_NQR_line_MHz": 0.538}}}, "ground_state": {"method": "r²SCAN", "program": "dft", "energy_above_hull_meV_per_atom": 0, "magnetic_order": "none"}, "notes_on_the_results": {"notes": ["Where the asymmetry is near 1, Vzz's sign and axis say little.", "The remaining notes are on the crystal's structure and ground state.", "At its size, the gap in r²SCAN is typically 20 to 40% too narrow, by our tests, and can be under half the real one."]}, "run_times": {"this_property": ["r²SCAN single point with electric field gradients (18 atoms, 144 k-points, 800 eV cutoff): 3.9 min on 4 vCPUs (Intel Xeon)."]}}